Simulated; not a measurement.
{"series": "A metal's adatom takes a ligand from the terrace and desorbs (the metal and its face: Ru on RuAl(110); the element that it takes: Cl; the atoms of that element that it already has: 3; its other ligands, which are O atoms: 0)", "what_changes": "the atoms of that element on the cell's terrace", "about": "These values are gathered from the members' own records, and the series may have further members that aren't given here. A pair of members is compared in the methods that have both. The methods disagree on it if two put it in opposite orders, each by more than any stated margin, and it's otherwise too close to tell if one is within that margin. Signs are counted likewise. A percentage is null where the mean size is within the margin. Agreement between methods doesn't show that they're right.", "quantities": [{"quantity": "the barrier to the ligand's uptake, from the lowest earlier minimum, in eV", "methods_and_checks": ["Plane-wave PAW DFT on slabs in the DFT code, with no zero-point terms. A learned potential proposed the structures, r²SCAN+rVV10 converged them, and any other method is a single point on those. This sort of step hasn't been checked against measurements. In a related check of 14 measured bonds of H, O, Cl and I atoms to metals, r²SCAN+rVV10 overbound by a mean 12% (28% in the four with a halogen), where RPBE erred by 5%. RPBE has no dispersion term, so can put a state that dispersion binds, as it does a large adsorbed molecule, far too high. The methods' agreement is therefore also counted without it. Each member's path starts from just one arrangement. So a difference of several tenths of an eV, or as much as a barrier itself, may only reflect the side from which the ligand comes, or a missed path."], "members": [{"member": "1", "note": "No path was found. It counts from a form of the surface 0.21 eV below the prepared one."}, {"member": "4", "note": "Its own record lists a doubt. The barrier's saddle is that of the approach across the terrace, with the new bond's atoms still 3.3 Å apart.", "r²SCAN+rVV10": 0.35, "rev-vdW-DF2": 0.26, "RPBE": 0.23}, {"member": "6", "note": "Its own record lists a doubt. Its saddle is very loose, or another motion's. Its path ends 0.34 eV above the lowest adsorbed product found.", "r²SCAN+rVV10": 0.1, "rev-vdW-DF2": 0.18, "RPBE": 0.35}], "agreement": {"margin": 0.03, "all methods but RPBE": {"on_each_member's_sign": {"agree": 2, "disagree": 0}, "on_each_pair's_order": {"agree": 1, "disagree": 0}}, "all methods": {"on_each_member's_sign": {"agree": 2, "disagree": 0}, "on_each_pair's_order": {"agree": 0, "disagree": 1}}, "rev-vdW-DF2 against r²SCAN+rVV10": {"on_each_member's_sign": {"agree": 2, "disagree": 0}, "on_each_pair's_order": {"agree": 1, "disagree": 0}, "mean_difference": -0.005, "mean_absolute_difference_as_percent_of_the_mean_size": 37.8, "mean_absolute_difference_in_changes_between_members_as_percent_of_their_mean_size": 68.0}, "RPBE against r²SCAN+rVV10": {"on_each_member's_sign": {"agree": 2, "disagree": 0}, "on_each_pair's_order": {"agree": 0, "disagree": 1}, "mean_difference": 0.065, "mean_absolute_difference_as_percent_of_the_mean_size": 82.2, "mean_absolute_difference_in_changes_between_members_as_percent_of_their_mean_size": 148.0}}}, {"quantity": "the reaction energy of the ligand's uptake, to the lowest adsorbed product found, in eV", "methods_and_checks": ["Plane-wave PAW DFT on slabs in the DFT code, with no zero-point terms. A learned potential proposed the structures, r²SCAN+rVV10 converged them, and any other method is a single point on those. This sort of step hasn't been checked against measurements. In a related check of 14 measured bonds of H, O, Cl and I atoms to metals, r²SCAN+rVV10 overbound by a mean 12% (28% in the four with a halogen), where RPBE erred by 5%. RPBE has no dispersion term, so can put a state that dispersion binds, as it does a large adsorbed molecule, far too high. The methods' agreement is therefore also counted without it."], "members": [{"member": "1", "note": "Its own record lists a doubt. It counts from a form of the surface 0.21 eV below the prepared one.", "r²SCAN+rVV10": -0.18, "RPBE": -0.5}, {"member": "4", "note": "Its own record lists a doubt.", "r²SCAN+rVV10": -0.42, "rev-vdW-DF2": -0.44, "RPBE": -0.4}, {"member": "6", "note": "Its own record lists a doubt.", "r²SCAN+rVV10": -0.51, "rev-vdW-DF2": -0.59, "RPBE": -0.25}]}, {"quantity": "the desorption energy of the lowest adsorbed product found, in eV", "methods_and_checks": ["Plane-wave PAW DFT on slabs in the DFT code, with no zero-point terms. A learned potential proposed the structures, r²SCAN+rVV10 converged them, and any other method is a single point on those. This sort of step hasn't been checked against measurements. In a related check of 14 measured bonds of H, O, Cl and I atoms to metals, r²SCAN+rVV10 overbound by a mean 12% (28% in the four with a halogen), where RPBE erred by 5%. RPBE has no dispersion term, so can put a state that dispersion binds, as it does a large adsorbed molecule, far too high. The methods' agreement is therefore also counted without it."], "members": [{"member": "1", "note": "Its own record lists a doubt.", "r²SCAN+rVV10": 6.32, "rev-vdW-DF2": 6.17, "RPBE": 4.2}, {"member": "4", "note": "Its own record lists a doubt.", "r²SCAN+rVV10": 6.12, "rev-vdW-DF2": 5.97, "RPBE": 3.73}, {"member": "6", "note": "Its own record lists a doubt.", "r²SCAN+rVV10": 5.69, "rev-vdW-DF2": 5.32, "RPBE": 2.7}], "agreement": {"margin": 0.03, "all methods but RPBE": {"on_each_member's_sign": {"agree": 3, "disagree": 0}, "on_each_pair's_order": {"agree": 3, "disagree": 0}}, "all methods": {"on_each_member's_sign": {"agree": 3, "disagree": 0}, "on_each_pair's_order": {"agree": 3, "disagree": 0}}, "rev-vdW-DF2 against r²SCAN+rVV10": {"on_each_member's_sign": {"agree": 3, "disagree": 0}, "on_each_pair's_order": {"agree": 3, "disagree": 0}, "mean_difference": -0.223, "mean_absolute_difference_as_percent_of_the_mean_size": 3.7, "mean_absolute_difference_in_changes_between_members_as_percent_of_their_mean_size": 34.9}, "RPBE against r²SCAN+rVV10": {"on_each_member's_sign": {"agree": 3, "disagree": 0}, "on_each_pair's_order": {"agree": 3, "disagree": 0}, "mean_difference": -2.5, "mean_absolute_difference_as_percent_of_the_mean_size": 41.4, "mean_absolute_difference_in_changes_between_members_as_percent_of_their_mean_size": 138.1}}}, {"quantity": "the reaction energy, to the product in the gas, in eV", "methods_and_checks": ["Plane-wave PAW DFT on slabs in the DFT code, with no zero-point terms. A learned potential proposed the structures, r²SCAN+rVV10 converged them, and any other method is a single point on those. This sort of step hasn't been checked against measurements. In a related check of 14 measured bonds of H, O, Cl and I atoms to metals, r²SCAN+rVV10 overbound by a mean 12% (28% in the four with a halogen), where RPBE erred by 5%. RPBE has no dispersion term, so can put a state that dispersion binds, as it does a large adsorbed molecule, far too high. The methods' agreement is therefore also counted without it."], "members": [{"member": "1", "note": "Its own record lists a doubt. It counts from a form of the surface 0.21 eV below the prepared one.", "r²SCAN+rVV10": 6.14, "rev-vdW-DF2": 5.69, "RPBE": 3.7}, {"member": "4", "note": "Its own record lists a doubt.", "r²SCAN+rVV10": 5.7, "rev-vdW-DF2": 5.54, "RPBE": 3.33}, {"member": "6", "note": "Its own record lists a doubt.", "r²SCAN+rVV10": 5.18, "rev-vdW-DF2": 4.73, "RPBE": 2.45}], "agreement": {"margin": 0.03, "all methods but RPBE": {"on_each_member's_sign": {"agree": 3, "disagree": 0}, "on_each_pair's_order": {"agree": 3, "disagree": 0}}, "all methods": {"on_each_member's_sign": {"agree": 3, "disagree": 0}, "on_each_pair's_order": {"agree": 3, "disagree": 0}}, "rev-vdW-DF2 against r²SCAN+rVV10": {"on_each_member's_sign": {"agree": 3, "disagree": 0}, "on_each_pair's_order": {"agree": 3, "disagree": 0}, "mean_difference": -0.353, "mean_absolute_difference_as_percent_of_the_mean_size": 6.2, "mean_absolute_difference_in_changes_between_members_as_percent_of_their_mean_size": 30.2}, "RPBE against r²SCAN+rVV10": {"on_each_member's_sign": {"agree": 3, "disagree": 0}, "on_each_pair's_order": {"agree": 3, "disagree": 0}, "mean_difference": -2.51, "mean_absolute_difference_as_percent_of_the_mean_size": 44.3, "mean_absolute_difference_in_changes_between_members_as_percent_of_their_mean_size": 37.5}}}]}